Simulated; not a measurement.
{"formula": "YbFeOSe", "space_group": "P6_3mc", "property": "effective masses", "method": {"name": "r²SCAN without spin–orbit coupling or phonons, as the bare bands' conductivity masses, averaged over each edge's carriers at 300 K", "program": "The DFT code and BoltzTraP2 26.3.1"}, "notes": ["A carrier's mass is the harmonic mean over directions.", "The distance to the next band is the least at one k-point, among the states within 0.1 eV of the edge.", "The masses are averaged over magnetic domains.", "The moments are held in their order, which a real crystal may have lost at 300 K. Another order, even of nearly the same energy, can halve or double a heavy mass.", "Values are capped at 50 mₑ. A heavier mass is only rough, and the interpolation's noise can make it far too light.", "r²SCAN puts ytterbium's filled 4f states too high, so the holes here may be theirs where a real crystal's aren't.", "The remaining notes are on the crystal's structure and ground state.", "r²SCAN binds trivalent Yb too weakly, by about 0.6 eV for each Yb atom beyond its usual error, and divalent YbCl₂ by 0.4, in our tests against measurement.", "r²SCAN puts ytterbium's filled 4f states too high, so the real gap may be much wider than r²SCAN's.", "The ground state's two gaps alone don't show whether spin–orbit coupling has inverted the bands.", "With spin–orbit coupling a gap in r²SCAN is usually too narrow, unless the bands are inverted, so it needn't be nearer the real one than the gap without.", "r²SCAN can choose the wrong magnetic order, or give one to a crystal that really has none.", "r²SCAN puts the magnetic metals Cr, Fe and Co too low in energy beside many of their compounds, so this crystal's energy above the hull may be too high."], "caution": "Some of these results are doubtful; see the notes after them.", "structure": {"cell": {"a": 3.828, "c": 11.267}, "sites": [["Yb", "2b", "1/3", "2/3", 0], ["Fe", "2a", 0, 0, 0.223], ["O", "2a", 0, 0, 0.0565], ["Se", "2b", "1/3", "2/3", 0.3157]], "relaxed_in": "r²SCAN", "starting_structure": "a calculated one from the Alexandria database"}, "values": {"electron_mass_mₑ": 3.3, "electron_masses_by_direction_mₑ": {"in the ab plane": 4.5, "along c": 2.1}, "electron_density_of_states_mass_mₑ": 6.1, "effective_density_of_conduction_states_at_300_K_per_cm3": 3.8e+20, "distance_to_the_next_conduction_band_of_its_spin_eV": 0.0, "hole_mass_mₑ": "over 50", "hole_masses_by_direction_mₑ": {"in the ab plane": "over 50", "along c": "over 50"}, "hole_density_of_states_mass_mₑ": 40, "effective_density_of_valence_states_at_300_K_per_cm3": 6.4e+21, "distance_to_the_next_valence_band_of_its_spin_eV": 0.0}, "ground_state": {"method": "r²SCAN", "program": "dft", "energy_above_hull_meV_per_atom": 161, "magnetic_order": "antiferromagnetic", "kind_of_order_is_decided_in_this_method": false}, "notes_on_the_results": {"notes": ["Spin–orbit coupling, which is left out, takes much of r²SCAN's gap, so the real masses may be far from these, and even several times lighter.", "Holes: 64 mₑ in the ab plane and 67 along c, with a harmonic mean of 65. Their density-of-states mass, with all bands and valleys, is 40.2 mₑ. At the edge's own wavevector, the next band of its spin lies 0.05 eV lower. Among the states within 0.1 eV of the edge, that vertical distance falls to zero.", "The gap of these bands, 0.24 eV, is well under HSE06's, 1.48, but HSE06 can overstate the gaps of such compounds, so either may be the nearer.", "The real crystal may be a metal, without these band edges.", "The magnetic cell is twice as large as the crystal's primitive cell. That folds the bands, so the next band can be the same one, brought from another wavevector.", "The remaining notes are on the crystal's structure and ground state.", "The magnetic order is undecided, since the states that were compared may fill their orbitals differently.", "In its magnetic order, a distortion shifts atoms by up to 0.10 Å, which is averaged out in the structure that is given."], "on_the_method": {"known_error": "We have no test on magnets or on bands as narrow as its electrons' and holes', whose masses depend strongly on the functional, and whose real carriers often hop as small polarons."}}, "run_times": {"this_property": ["r²SCAN single point with band energies, 7 runs (16 atoms, 200 k-points, spin-polarised): from 63 s (bands at 2 k-points) to 4.7 min (bands at 320 k-points) on 16 vCPUs (Intel Xeon), summing to 18 min.", "BoltzTraP2, band interpolation and Boltzmann transport (16 atoms, 64 bands, 617 irreducible k-points): 39 s on 4 vCPUs (AMD EPYC).", "Together these used 4.8 vCPU-hours."]}}